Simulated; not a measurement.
{"formula": "YPtSi3", "space_group": "I4mm", "property": "electric field gradients and quadrupole couplings", "method": {"name": "r²SCAN", "program": "dft", "known_error": "These runs use's own PAW data, which differ from the ground state's."}, "notes": ["The gradients are for atoms at rest. Vzz is the tensor's principal value of largest size. A site's number counts its element's sites in the structure's order.", "Spin–orbit coupling is left out, which can move the gradients at and beside Pt. In our tests it moved some heavy elements' by next to nothing, and Bi's in Bi₂Se₃ by over half.", "We haven't compared a gradient at Pt with measurement, so the known error doesn't cover it."], "caution": "Some of these results are doubtful; see the notes after them.", "values": {"sites": {"Y": {"Vzz_1e21_V_per_m2": 0.84, "asymmetry": 0.0}, "Pt": {"Vzz_1e21_V_per_m2": -4.76, "asymmetry": 0.0, "Vzz_axis": "along c (towards a neighbouring Si)"}, "Si1": {"Vzz_1e21_V_per_m2": -2.8, "asymmetry": 0.0}, "Si2": {"Vzz_1e21_V_per_m2": 3.65, "asymmetry": 0.42}}}, "structure": {"cell": {"a": 4.251, "c": 9.562}, "sites": [["Y", "2a", 0, 0, 0], ["Pt", "2a", 0, 0, 0.3538], ["Si", "2a", 0, 0, 0.6001], ["Si", "4b", 0, 0.5, 0.2361]], "relaxed_in": "r²SCAN", "starting_structure": "a calculated one from the Alexandria database"}, "ground_state": {"method": "r²SCAN", "program": "dft", "energy_above_hull_meV_per_atom": 75, "magnetic_order": "none"}, "notes_on_the_results": {"notes": ["By Löwdin's projections in the DFT code, Pt's d orbitals hold 8.93 electrons, and dxy + dx²−y² − (dxz + dyz)/2 − dz² is −0.02, with z along the axis of Vzz. These counts move charge from anions to cations, so they compare only between sites with like neighbours, and to about 0.03 electron. A positive imbalance makes Vzz more positive, but uneven p orbitals, which aren't counted, often outweigh it.", "The gradient at Pt is what is left of large parts that cancel.", "At Y, Si1 and Si2, a coarser mesh of k-points may change the gradient by up to a quarter, or by 0.04 × 10²¹ V/m² where it is small.", "The remaining notes are on the crystal's structure and ground state.", "Another structure of this formula, one built by analogy in space group Cmmm, lies 36 meV per atom below the crystal."]}, "run_times": {"this_property": ["r²SCAN single point with electric field gradients (5 atoms, 4,800 k-points): 69 s on 4 vCPUs (Intel Xeon).", "r²SCAN single point with electric field gradients on a coarser k-mesh as a check (5 atoms, 2,025 k-points): 14 s on 4 vCPUs (Intel Xeon).", "r²SCAN single point (5 atoms, 1,024 k-points): 12 s on 4 vCPUs (Intel Xeon).", "Together these used 6.3 vCPU-minutes."]}}